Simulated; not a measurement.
{"formula": "KPu2Cl6", "space_group": "P-31m", "property": "relaxed structure and formation energy", "method": {"name": "r²SCAN+rVV10", "program": "dft", "known_error": "On compounds of Pa to Cm in our tests, with or without rVV10, it missed over 50 measured formation enthalpies by 0.07 to 0.08 eV per atom and 147 volumes by 2.2% on average."}, "notes": ["A learned potential took the relaxation's first steps, and DFT finished it. No distortion of lower symmetry was looked for, except any that an order of spins or orbitals brings, so the crystal may be unstable against one.", "The values with spin–orbit coupling rest on a further run, with no atom moved and the spins started along c. All the others leave it out. With Pa to Cm we haven't tested the coupling's effect on the formation energy against measurement, and it can differ much between functionals and between programs.", "The hull is built from a list of measured and predicted phases of these elements, in the same method. Most of those were relaxed by a learned potential and then loosely by DFT, which in a few left the potential's cell as it was.", "In our tests the cohesive energies of Th to Cm missed by up to 1 eV per atom.", "The density takes Pu's mass number as 244.", "The formation energy is relative to bcc K, distorted δ-Pu (not its usual form, antiferromagnetic in r²SCAN+rVV10, unlike the real metal) and Cl₂ molecules.", "Our list of phases has no other structure of this formula, so none was compared.", "A partly filled 5f shell has several states in r²SCAN, and a calculation can end in one that is up to 0.1 eV per atom above the lowest, with another gap and another ranking of the magnetic orders. In our tests, r²SCAN's volumes for metals with moments on plutonium ran from 6% too small to 10% too large. In our tests, r²SCAN put plutonium's dihalides, Pu₂Cl₅ and Pu₂Br₅ 50 to 150 meV per atom below mixtures of the metal and the trihalide. That is doubtful, since a study of the phase diagram of Pu and PuCl₃ found no lower chloride (Los Alamos report LADC-5728).", "The moments on plutonium are the spins alone, without the orbital moment, which opposes the spin and is usually as large or larger. The real moments on plutonium, and their order, may be quite different, and in many such metals they vanish. With five 5f electrons plutonium's real moment is about 1 μB at most, and with six it is zero, so a larger spin here doesn't mean a larger real moment.", "Plutonium has no stable isotope, so this crystal is radioactive.", "Without a U, r²SCAN+rVV10 can turn an insulating oxide or halide with moments into a metal.", "r²SCAN+rVV10 can give a metal moments that are too large, or that the real one lacks, and can choose the wrong order."], "caution": "Some of these results are doubtful; see the notes after them.", "values": {"formation_energy_eV_per_atom": -2.397, "energy_above_hull_meV_per_atom": 60, "cohesive_energy_eV_per_atom": 4.2, "band_gap_eV": 0.0, "states_at_fermi_level_per_eV_per_atom": 0.61, "unenhanced_sommerfeld_coefficient_mJ_per_K2_per_mol_of_atoms": 1.43, "density_g_per_cm3": 4.23, "volume_Å3_per_atom": 32.26, "magnetic_order": "ferromagnetic", "kind_of_order_is_decided_in_this_method": false, "net_moment_μB_per_formula_unit": 11.0, "formation_energy_with_spin_orbit_eV_per_atom": -2.348, "band_gap_with_spin_orbit_eV": 0.0, "states_at_fermi_level_with_spin_orbit_per_eV_per_atom": 0.72, "dimensions_of_bonding": 3, "is_polar": false, "nearest_neighbours_Å": {"Pu–Cl": 2.79, "K–Cl": 3.1}, "neighbours": {"K": "6 Cl at 3.10 Å [KCl₆ octahedron, angles 85 to 95°]", "Pu": "6 Cl at 2.79 Å [PuCl₆ octahedron, angles 81 to 94°]", "Cl": "2 Pu at 2.79 Å (99° apart) and 1 K at 3.10 Å"}, "lowest_mixture_of_other_formulas": [{"formula": "Pu2Cl5", "space_group": "C2/c", "share_of_atoms": 0.544, "formation_energy_eV_per_atom": -2.505, "structure_is_from": "OQMD"}, {"formula": "K2PuCl5", "space_group": "Pnma", "share_of_atoms": 0.444, "formation_energy_eV_per_atom": -2.459, "structure_is_from": "the Materials Project"}, {"formula": "Pu", "share_of_atoms": 0.011}], "energy_above_that_mixture_meV_per_atom": 60}, "structure": {"cell": {"a": 7.344, "c": 6.215}, "sites": [["K", "1a", 0, 0, 0], ["Pu", "2d", "1/3", "2/3", 0.5], ["Cl", "6k", 0.3604, 0, 0.2591]], "relaxed_in": "r²SCAN+rVV10", "before_relaxation": {"source": "a calculated one from the Alexandria database", "space_group": "P-31m", "cell": {"a": 7.257, "c": 6.802}, "sites": [["K", "1a", 0, 0, 0], ["Pu", "2d", "1/3", "2/3", 0.5], ["Cl", "6k", 0.3659, 0, 0.2717]]}}, "notes_on_the_results": {"notes": ["The states at the Fermi level are averaged over about 0.1 eV. Its bands overlap so little that this average may be what gives it most of them, so they and the Sommerfeld coefficient are only rough.", "Through its 6 Cl, Pu shares edges with 3 Pu. That count leaves out K.", "The magnetic order is undecided, since the lowest states are too close to rank with confidence.", "A distortion to a lower symmetry strains the crystal by up to 0.5% and shifts atoms by up to 0.04 Å, which is averaged out in the structure that is given.", "Any gap is under 0.05 eV, as the valence and conduction bands touch or nearly do. DFT can miss strong correlation in the 5f bands of plutonium, so the real states at the Fermi level may be quite different."]}, "run_times": {"relaxation_and_ground_state": ["The learned potential PET-OMat, first guess at the structure, which DFT may not use (9 atoms): 10 s on 4 vCPUs (AMD EPYC).", "r²SCAN+rVV10 single point, 6 runs (9 atoms, spin-polarised): from 27 s (80 k-points, light settings) to 46 s (150 k-points, light settings) on 4 vCPUs (AMD EPYC), summing to 3.6 min.", "r²SCAN+rVV10 single point, 23 runs (spin-polarised): from 12 s (9 atoms, 80 k-points, light settings) to 1.9 min (18 atoms, 150 k-points) on 16 vCPUs, summing to 12 min.", "r²SCAN+rVV10 relaxation, 10 runs (spin-polarised): from 52 s (9 atoms, 150 k-points, 7 steps) to 5.0 min (18 atoms, 64 k-points, 7 steps) on 16 vCPUs, summing to 25 min.", "r²SCAN+rVV10 single point with band energies, 2 runs (9 atoms, 336 k-points, spin-polarised): 2.2 min (bands at 40 k-points) and 2.4 min (bands at 215 k-points) on 16 vCPUs (Intel Xeon).", "r²SCAN+rVV10 single point with density of states (9 atoms, 64 k-points, 512-point k-mesh for the density of states, spin-polarised): 53 s on 16 vCPUs (Intel Xeon).", "r²SCAN+rVV10+SOC single point with density of states (9 atoms, 64 k-points, 512-point k-mesh for the density of states): 2.6 min on 16 vCPUs (AMD EPYC).", "Together these used 12 vCPU-hours."]}}